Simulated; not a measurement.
{"formula": "RaCoTeO6", "space_group": "C2", "property": "band gap", "method": {"name": "HSE06, without phonons or spin–orbit coupling, but for the values that name the coupling", "program": "dft", "known_error": "In our tests on 44 magnetic insulators of 3d metals, HSE06 missed the measured gap, mostly an edge of absorption, by 0.7 eV on average, and was usually too wide."}, "notes": ["Whether the gap is direct is judged in the zone of the magnetic cell, which is twice as large as the crystal's primitive cell and folds its bands.", "Excitations within a partly filled d shell can absorb light far below this gap.", "That is with the moments along c, and is only an estimate, since a magnet's band edges may be other states in the two methods.", "The remaining notes are on the crystal's structure and ground state.", "The crystal's structure is within 0.1 Å of space group P312.", "Nearly all the compounds of Ra from which the hull is built are copies of like elements' compounds, so a missing competing phase is likelier than usual.", "r²SCAN+U can choose the wrong magnetic order, or give one to a crystal that really has none.", "With a U, an order of the d orbitals can distort a crystal far more than it really does."], "caution": "The crystal's structure or ground state is in some doubt; see the notes after the results.", "structure": {"cell": {"a": 5.101, "b": 8.762, "c": 6.015, "beta": 90.54}, "sites": [["Ra", "2a", 0, 0, 0], ["Co", "2b", 0, 0.6701, 0.5], ["Te", "2b", 0, 0.3329, 0.5], ["O", "4c", 0.1097, 0.5032, 0.6806], ["O", "4c", 0.1888, 0.8024, 0.6799], ["O", "4c", 0.1976, 0.1918, 0.681]], "relaxed_in": "r²SCAN+U (U = 2.3 eV on Co)", "starting_structure": "a guess, made by putting other elements into another crystal's structure, with its cell estimated from like compounds, by learned potentials and a fit to DFT's volumes"}, "values": {"band_gap_eV": 3.15, "gap_type": "direct", "least_direct_gap_eV": 3.15, "band_gap_with_spin_orbit_eV": 3.13, "sizes_of_the_largest_moments_within_atomic_spheres_μB": {"Co": 0.96}}, "ground_state": {"method": "r²SCAN+U", "program": "dft", "energy_above_hull_meV_per_atom": 4, "band_gap_eV": 1.93, "band_gap_with_spin_orbit_eV": 1.91, "magnetic_order": "antiferromagnetic"}, "notes_on_the_results": {"notes": ["The gap with spin–orbit coupling is HSE06's, less the 0.02 eV that the coupling takes from the gap in r²SCAN+U on this structure.", "The remaining notes are on the crystal's structure and ground state.", "The crystal's relaxation began in space group P312 with 9 atoms in the primitive cell, and didn't keep that symmetry."]}, "run_times": {"this_property": ["HSE06 single point with band energies (18 atoms, 36 k-points, bands at 4 k-points, spin-polarised): 1.8 min on 32 vCPUs (Intel Xeon)."]}}